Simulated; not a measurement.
{"formula": "ZnTaO3", "space_group": "P-1", "property": "electronic permittivity and Born charges", "method": {"name": "HSE06 perturbation theory, with the ions held, on the structure from r²SCAN", "program": "dft", "known_error": "In our tests of HSE06 on 19 crystals without moments, the electronic permittivity was typically 2% from the measured one, and at worst 35% too low."}, "notes": ["Those differ slightly, which adds to the error of any difference between the runs, and can by itself fail a check.", "The indices and the reflectance, at normal incidence, hold well below the gap and above the vibrations, and the polarisability is by Clausius and Mossotti's relation. A single permittivity is a mean over directions, and the single index and the reflectance follow from the mean electronic permittivity. The principal indices are listed lowest first, and the birefringence is their spread.", "Tensors have x along a and y in the plane of a and b, and a Born tensor is that of the atom at its site's listed position, with a row for each direction of the field. An element's sites are numbered in the structure's order.", "The structure's stability wasn't tested in HSE06.", "The values leave out spin–orbit coupling.", "The remaining notes are on the crystal's structure and ground state.", "The gap of an oxide of Zn, Cd, In or tetravalent Sn in r²SCAN is often half the real one."], "structure": {"cell": {"a": 3.841, "b": 3.895, "c": 9.362, "alpha": 89.49, "beta": 78.11, "gamma": 87.16}, "sites": [["Zn", "2i", 0.223, 0.2854, 0.0046], ["Ta", "2i", 0.3246, 0.9655, 0.3519], ["O", "2i", 0.2027, 0.0055, 0.5926], ["O", "2i", 0.3285, 0.4876, 0.3537], ["O", "2i", 0.4244, 0.9919, 0.1449]], "relaxed_in": "r²SCAN", "starting_structure": "a calculated one from the Alexandria database"}, "values": {"electronic_permittivity": 5.01, "refractive_index": 2.24, "principal_refractive_indices": [2.085, 2.239, 2.379], "birefringence": 0.294, "reflectance_below_the_gap": 0.146, "electronic_polarisability_Å3_per_formula_unit": 9.34, "electronic_permittivity_tensor": [[5.01, 0, 0], [0, 5.66, -0.03], [0, -0.03, 4.35]], "born_charges_e": [{"site": "Zn", "mean": 1.57, "tensor": [[1.54, -0.4, -0.02], [-0.41, 1.56, 0], [0.01, -0.02, 1.62]]}, {"site": "Ta", "mean": 7.22, "tensor": [[6.42, 0.29, -0.01], [0.29, 8.53, -0.13], [-0.02, -0.11, 6.71]]}, {"site": "O1", "mean": -2.94, "tensor": [[-4.88, -0.07, 0.01], [0.08, -1.35, -0.06], [0.03, -0.15, -2.59]]}, {"site": "O2", "mean": -3.06, "tensor": [[-1.23, -0.19, -0.01], [-0.35, -6.64, 0.04], [0, 0.08, -1.3]]}, {"site": "O3", "mean": -2.79, "tensor": [[-1.84, 0.36, 0.01], [0.39, -2.1, 0.16], [-0.02, 0.2, -4.44]]}]}, "ground_state": {"method": "r²SCAN", "program": "dft", "energy_above_hull_meV_per_atom": 122, "magnetic_order": "none"}, "notes_on_the_results": {"notes": ["The field's first k-mesh was too coarse, so HSE06's response is from a finer one."]}, "run_times": {"this_property": ["HSE06 single point (10 atoms, 36 k-points): 15 s on 16 vCPUs (AMD EPYC).", "HSE06 DFPT permittivity and Born charges with their ground state (10 atoms, 36 k-points): 7.0 min on 16 vCPUs (AMD EPYC).", "HSE06 DFPT permittivity and Born charges with their ground state (10 atoms, 144 k-points): 12 min on 32 vCPUs (AMD EPYC).", "r²SCAN DFPT permittivity and Born charges with their ground state (10 atoms, 36 k-points): 26 s on 16 vCPUs (AMD EPYC).", "r²SCAN DFPT permittivity and Born charges with their ground state (10 atoms, 112 k-points, further k-points of its own for the field's response): 63 s on 4 vCPUs (AMD EPYC 9R45).", "Together these used 8.5 vCPU-hours."]}}